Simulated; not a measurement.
{"formula": "Ba3SrTi4O12", "space_group": "I4mm", "property": "piezoelectric response", "method": {"name": "r²SCAN, from the Berry phases and stresses of strained cells, the Born charges and the vibrations at Γ, at 0 K", "program": "dft", "known_error": "In our tests of r²SCAN on three crystals like wurtzite, d₃₃ was 2 to 20% from the measured one, and a soft crystal's coefficients, or those whose electrons' and atoms' parts largely cancel, can be much further off."}, "notes": ["The remaining notes are on the crystal's structure and ground state.", "The gap in r²SCAN is typically 20 to 30% too narrow, by our tests."], "values": {"largest_longitudinal_e_C_per_m2": null, "largest_longitudinal_d_pC_per_N": null, "largest_shear_d_pC_per_N": null, "size_of_hydrostatic_d_pC_per_N": null, "largest_longitudinal_g_mV_m_per_N": null, "largest_thickness_coupling_k2_percent": null, "largest_shear_thickness_coupling_k2_percent": null, "largest_clamped_film_e31f_C_per_m2": null, "largest_harvesting_figure_GPa": null, "e_C_per_m2": null, "d_pC_per_N": null}, "structure": {"cell": {"a": 7.912, "c": 8.123}, "sites": [["Ba", "2a", 0, 0, 0], ["Ba", "4b", 0, 0.5, 0.0006], ["Sr", "2a", 0, 0, 0.5089], ["Ti", "8c", 0.2492, 0.2492, 0.2591], ["O", "8c", 0.2466, 0.2466, 0.4848], ["O", "8d", 0.2476, 0, 0.7399], ["O", "8d", 0.2492, 0, 0.2408]], "relaxed_in": "r²SCAN", "starting_structure": "an ordered model of a disordered alloy, made by putting other elements into a structure from the Materials Project or the Crystallography Open Database and relaxing it with the learned potential PET-OMat"}, "ground_state": {"method": "r²SCAN", "program": "dft", "energy_above_hull_meV_per_atom": 6, "magnetic_order": "none"}, "notes_on_the_results": {"notes": ["No reliable coefficients were found. A vibration at Γ is imaginary, at 106i cm⁻¹, so in r²SCAN the crystal would distort, unless zero-point motion or heat holds it. The response to a strain is given only at a minimum. That vibration's kinetic energy is 55% O and 44% Ti. Moving the atoms along the vibration at 106i cm⁻¹ would lower the space group to Cm, or further, depending on how its components are combined."]}, "run_times": {"this_property": ["r²SCAN DFPT Γ-point phonons, permittivity and Born charges with their ground state (20 atoms, 4×4×4 k-mesh, 4×4×4 k-mesh for the density and further k-points of its own for the field's response): 53 s on 16 vCPUs (AMD EPYC)."]}}